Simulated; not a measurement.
{"formula": "LaMg11In", "space_group": "C2/m", "property": "optical response and colour of a metal", "method": {"name": "r²SCAN", "program": "dft", "known_error": "In our tests on 21 metals, its reflectance near 633 nm missed the measured one by 4 percentage points in the median, but by 19 to 28 in copper, TiN and AuAl₂, and in an earlier test by 38 in VN."}, "notes": ["The spectrum is that of independent particles, without local fields or spin–orbit coupling. The free electrons' damping isn't calculated, but taken as 0.1 eV. The transitions between bands are smeared by 0.1 eV, and their lifetimes, which would smooth peaks and dips, are left out.", "A reflectance is a flat surface's at normal incidence, and the colour is that of its mirror reflection in daylight. They and ε are means over polarisations. The film is free-standing and has that mean ε, and the sunlight is AM1.5G. The sphere is far smaller than the wavelength, and a value for a range is a mean over photon energy.", "r²SCAN misplaces the f levels of La, so the transitions from or to them are unreliable.", "The lowest plasmon is taken as the first energy at which ε₁ rises through zero with an ε₂ under 2, or under 5 if that zero is sharp. The strongest peak of energy loss can lie far higher. Over 8 eV ε₁ often grazes zero, so the plasmon can be many eV wide, and another zero could have counted. Its energy hasn't been tested against measurement."], "values": {"unscreened_plasma_energy_of_free_electrons_eV": 4.32, "least_unscreened_plasma_energy_over_polarisations_eV": 3.66, "polarisation_of_plasmon_and_onset": "in the direction in which the crystal conducts best", "lowest_plasmon_eV": 10.96, "interband_onset_eV": null, "reflectance_percent": {"450 nm": 75, "550 nm": 74, "633 nm": 77, "650 nm": 77}, "permittivity_at_633_nm": {"ε1": -22, "ε2": 21}, "interband_ε2": {"0.5 eV": 73, "0.75 eV": 67, "1 eV": 61, "1.25 eV": 60, "1.5 eV": 43, "2 eV": 19, "3 eV": 8.1, "5 eV": 1.6}, "plasmonic_quality_−ε1/ε2_at_633_nm": 1.1, "colour_CIELAB": {"L*": 89, "a*": 2, "b*": 0, "C*": 2}, "sunlight_absorbed_by_an_opaque_piece_percent": 25, "daylight_through_a_10_nm_film_percent": 20, "width_of_hyperbolic_range_eV": 0.0, "absorption_of_a_small_sphere_in_water_um2_per_um3": {"400 to 700 nm": 11, "700 to 1350 nm": 2.5}, "mean_interband_ε2_from_800_to_2500_nm": 61}, "structure": {"cell": {"a": 5.89, "b": 14.6, "c": 7.804, "beta": 111.84}, "sites": [["La", "2a", 0, 0, 0], ["Mg", "2c", 0, 0, 0.5], ["Mg", "4e", 0.25, 0.25, 0], ["Mg", "8j", 0.1085, 0.3933, 0.2146], ["Mg", "8j", 0.1736, 0.1764, 0.3539], ["In", "2d", 0, 0.5, 0.5]], "relaxed_in": "r²SCAN", "starting_structure": "a calculated one from the Alexandria database"}, "ground_state": {"method": "r²SCAN", "program": "dft", "energy_above_hull_meV_per_atom": 10, "magnetic_order": "none"}, "notes_on_the_results": {"notes": ["The free electrons' plasma energy is 4.32 eV (5.4 at 3° from a, 3.7 along b and 3.7 nearly perpendicular to the ab plane). The plasmon is given for light polarised in the direction in which the crystal conducts best. With the transitions between bands, the lowest plasmon lies at 10.96 eV, where that polarisation's ε₁ rises through zero and ε₂, with the free electrons' part, is 0.09.", "For light polarised in the direction in which the crystal conducts best, the ε₂ of the transitions between bands is already over 1 at 0.3 eV, the lowest energy that is looked at, so no onset is given. A clear window, in which it stays under 1 just above the plasmon, is looked for only where the plasmon lies under 5 eV.", "At 633 nm, depending on the polarisation, the reflectance runs from 76 to 80%, a contrast of 4 points.", "The absorption of a small sphere of it in water has no strong, clear peak between 0.5 and 5 eV, but rises to 220 μm² per μm³ by 5 eV. The sphere's plasmon needs ε₁ near −3.5 and a small ε₂.", "From 0.51 eV to 0.87 eV, ε₁ is negative for one polarisation and positive for another, and that is the widest of several such stretches. But to count as hyperbolic it has to be larger in size than ε₂ in both, and no such range is 0.05 eV wide. Within that stretch it comes nearest at 0.64 eV, where ε is −44 + 62i along a and 5.4 + 79i perpendicular to the ab plane."]}, "run_times": {"this_property": ["r²SCAN single point with independent-particle optics (13 atoms, 240 k-points, 168 bands, k·p interpolation between the k-points): 55 s on 16 vCPUs (AMD EPYC)."]}}